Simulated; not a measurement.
{"formula": "Ba2BiAs", "space_group": "Cmcm", "property": "plasma frequency and Fermi velocity", "method": {"name": "r²SCAN+rVV10", "program": "The DFT code and BoltzTraP2 26.3.1", "known_error": "In our tests on 28 metals, its plasma frequencies missed the measured ones by 13% in the median and were mostly too high, most of all in the magnets Fe and FeSn, at 1.7 and 2.6 times the measured."}, "notes": ["BoltzTraP2 interpolated the bands from 16830 irreducible k-points. The sums over the Fermi surface are at 300 K, without spin–orbit coupling. The plasma frequency is Drude's, unscreened. All electrons are taken to have one mean free path λ, which isn't calculated. Correlations that make electrons heavier are left out."], "caution": "Some of these results are doubtful; see the notes after them.", "values": {"plasma_frequency_eV": 0.66, "rms_fermi_velocity_1e5_m_per_s": 2.47, "resistivity_times_mean_free_path_1e-16_ohm_m2": 315, "lowest_plasma_frequency_eV": 0.61, "highest_plasma_frequency_eV": 0.71, "resistivity_times_mean_free_path_along_best_axis_1e-16_ohm_m2": 301, "resistivity_times_mean_free_path_along_worst_axis_1e-16_ohm_m2": 323}, "structure": {"cell": {"a": 4.752, "b": 14.203, "c": 8.828}, "sites": [["Ba", "8f", 0, 0.1276, 0.0067], ["Bi", "4c", 0, 0.5001, 0.25], ["As", "4c", 0, 0.6978, 0.25]], "relaxed_in": "r²SCAN+rVV10", "starting_structure": "a calculated one from the Alexandria database"}, "ground_state": {"method": "r²SCAN+rVV10", "program": "dft", "energy_above_hull_meV_per_atom": 76, "magnetic_order": "none"}, "notes_on_the_results": {"notes": ["The plasma frequency is 0.71 eV along a, 0.65 along b and 0.61 along c, with a root mean square of 0.66. On their own k-mesh, these sums have 0.10 states per eV and atom at the Fermi level.", "The resistivity times λ is 301 × 10⁻¹⁶ Ω m² along b, 322 along c and 323 along a, with a harmonic mean of 315.", "In this method it has few carriers, whose number rests on a slight overlap of the bands, so these figures are only rough.", "The remaining notes are on the crystal's structure and ground state.", "The ground state's bands, in r²SCAN+rVV10, touch or overlap only slightly, and that functional can close a real gap.", "Spin–orbit coupling takes the ground state's density of states at the Fermi level from 0.13 to 0.08 per eV per atom."]}, "run_times": {"this_property": ["r²SCAN+rVV10 single point with band energies, 20 runs (8 atoms, 144 k-points): from 6 s (bands at 56 k-points) to 1.7 min (bands at 2,805 k-points) on 16 vCPUs, summing to 12 min.", "BoltzTraP2, band interpolation and Boltzmann transport, 5 runs (8 atoms, 4 bands): from 2 s (56 irreducible k-points) to 26 s (2,096 irreducible k-points) on 4 vCPUs (AMD EPYC), summing to 40 s.", "BoltzTraP2, band interpolation and Boltzmann transport, 2 runs (8 atoms, 4 bands): 1.7 min (5,874 irreducible k-points) and 22 min (16,830 irreducible k-points) on 32 vCPUs (AMD EPYC).", "Together these used 16 vCPU-hours."]}}